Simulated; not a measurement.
{"property": "formation energy and charge levels of a defect in a 2D semiconductor or insulator", "host": "monolayer PtSe₂ (1T)", "formula": "PtSe2", "defect": "a vacancy on a site of Pt", "symbol": "v_Pt", "series": ["Atoms on a site of Pt, in monolayer PtSe₂, with what is put in changing", "Monolayers with a vacancy on the site of a cation, with the host changing"], "method": "Plane-wave PAW DFT in our DFT code, on a free-standing monolayer that repeats only in its plane, with no symmetry and no vibrations. r²SCAN+rVV10 made 82 rough relaxations in a cell of 36 sites at one k-point, from different sites, remade bonds, random moves and net spins, and from the lowest neutral shapes among 120 relaxations in the learned potential PET-MAD and in another. r²SCAN+rVV10 relaxed the lowest few at each charge in the main cell of 75 sites at Γ, and HSE06, which has no dispersion here, relaxed the lowest few of those, and each charge's shape at the next. r²SCAN+rVV10 also tried HSE06's lowest. rev-vdW-DF2 relaxed only r²SCAN+rVV10's lowest, or failing that HSE06's. Each of these three functionals has its own lattice, which is held. Forces were brought under 0.025 eV/Å. The charges from −2 to +2 were tried. The screened hybrid is a single point on HSE06's structure. It is r²SCAN with a share of exact exchange that follows the sheet's calculated screening, from 6% at short range to 100% at long range. Spin–orbit coupling is only in the values that name it, which are single points with any moment along the normal. Each listed charge's lowest state in the main cell was tested by our DFT code's search for lower electronic states. A charged cell is corrected to a lone defect by our own form of the dielectric-slab correction (after Komsa and others, Phys. Rev. X 4, 031044), with r²SCAN+rVV10's static polarisabilities and the far atoms' potentials.", "lab_check_and_known_error": "This kind missed its lab check for levels, sites and ionisation energies, and passed it for the type of doping. The levels were measured by tunnelling in Mo and W dichalcogenides on substrates, while these sheets are free, and are themselves uncertain by 0.1 to 0.35 eV. With spin–orbit shifts added, HSE06's one-electron levels missed 21 measured depths by 0.30 eV on average (14% of the gap, against a mark of 10%), mostly by being shallower, and ordered 87% of clearly different pairs rightly. Its charge transition levels missed 12 by 0.29 eV (15%), the screened hybrid's by 0.27 (14%), and both ordered only 55% rightly. HSE06 had the measured type of doping in 24 of 26 cases, and the site, shape or spin in 10 of 14, some of them measured on thicker crystals, and two hosts' ionisation energies missed by 3% on average. Before doubtful measurements were set aside those were 25 of 29, 10 of 15 and, for three hosts, 6%. No formation energy was checked against a measurement. In r²SCAN+rVV10, and mostly in Mo and W dichalcogenides, a cell about twice as large moved formation energies and levels by 0.02 eV on average (under 1% of the mean energy or gap), though a shallow carrier's can move by 0.2. In that functional VASP repeated 49 formation energies to 0.02 eV on average (0.7% of their mean size), and 99 levels to under 0.01 eV (0.3% of the gap). In 59 cases from across this kind, a search with three times the starts found an HSE06 state that was over 0.1 eV lower (4% of a typical gap) at 10 of 195 charges, by up to 0.85 eV, though at none in a Mo or W dichalcogenide.", "definitions": "A defect counts as named while its guests stay near their sites and no other atom leaves its own by most of a bond. Other defects of the same atoms, such as swaps, weren't searched in full. Charge transition levels are thermodynamic, between the lowest shapes and spins found at each charge, and include the weakly screened energy of charging a sheet in vacuum. Of the band gaps, only the screened hybrid's and G₀W₀'s have that energy too, so a level just beyond another method's edge (a negative depth) can be inside a free sheet's gap. The screened hybrid's depths can be a few tenths of an eV too large, as its gap is mostly wider than G₀W₀'s and lacks spin–orbit coupling. A substrate or a dielectric would narrow the gap, and make donors and acceptors shallower. A carrier spreads over the cell if its mean weight on the outer half of the atoms is over 60% of that on all. A charge that is only such a carrier isn't counted, and a method that doesn't hold a charge has no value for its levels. A defect that is positive at mid-gap acts as a donor, and one that is negative as an acceptor, while a neutral one may still be a deep trap. There two charges are given where a level lies within 0.1 eV, and a neutral defect's spread carrier counts as given up. The screening length is 2π times the in-plane polarisability. One-electron levels are Kohn–Sham eigenvalues above that method's valence band, aligned by the far atoms with no charge correction. They're among the ten bands on either side of the last filled one, less those that spread over the cell. Without spin or spin–orbit coupling each holds two electrons. HSE06's solid reservoirs have r²SCAN+rVV10's cells, which are scaled to its own minimum unless they hold layers, chains or molecules. In a limit that is rich in one of the host's elements, the monolayer sets the other's, and no further compound is considered. A method in which the monolayer is unstable against its elements has no such limits. Heights count from the bent sheet, and nearest atoms are in Å from the defect's middle, with z along the normal. Moments are Hirshfeld's. A small v is a vacancy.", "notes": ["HSE06 suits metals poorly, so its formation energies that rest on metallic Pt are less sure, though the levels don't rest on that. In HSE06, r²SCAN+rVV10 and rev-vdW-DF2 that metal has a cohesion of about 4.9, 6.1 and 5.9 eV an atom.", "v_Pt(-2) fits the model of its charge poorly, so its correction is less sure.", "In HSE06 the level to the charge +2 lies well inside the valence band, and isn't listed."], "host_values": {"lattice_constants_Å": {"HSE06": [3.692], "r²SCAN+rVV10": [3.684], "rev-vdW-DF2": [3.719]}, "bonds_in_HSE06_Å": {"Pt–Se": [2.5]}, "band_gap_eV": {"HSE06": 1.98, "screened hybrid": 2.47, "r²SCAN+rVV10": 1.57, "rev-vdW-DF2": 1.3, "r²SCAN+rVV10 with spin–orbit coupling": 1.4, "G₀W₀ from r²SCAN, on HSE06's structure": 2.35}, "valence_band_from_the_vacuum_eV": {"HSE06": -6.13, "screened hybrid": -6.44, "r²SCAN+rVV10": -5.95, "rev-vdW-DF2": -5.86, "r²SCAN+rVV10 with spin–orbit coupling": -5.75}, "static_screening_length_in_r²SCAN+rVV10_Å": 45.9, "formation_energy_eV_per_formula_unit": {"HSE06": -1.55, "r²SCAN+rVV10": -1.06, "rev-vdW-DF2": -0.88}}, "formation_energy_when_neutral_eV": {"caution": "Some of these results are doubtful; see the notes after them.", "from fcc Pt": {"HSE06": 3.83, "r²SCAN+rVV10": 3.5, "rev-vdW-DF2": 3.13}, "Pt-rich": {"HSE06": 3.83, "r²SCAN+rVV10": 3.5, "rev-vdW-DF2": 3.13}, "Se-rich": {"HSE06": 2.28, "r²SCAN+rVV10": 2.44, "rev-vdW-DF2": 2.25}, "notes_on_the_results": {"caution": ["The defect overlaps its images, so this value depends on the cell's size. In r²SCAN+rVV10 it moves by +0.12 eV from Γ to the zone's boundary."]}}, "charge_with_the_Fermi_level_at_mid_gap": {"HSE06": "0", "screened hybrid": "0", "r²SCAN+rVV10": "0", "rev-vdW-DF2": "0"}, "charges_stable_within_the_gap": {"HSE06": [1, 0, -1], "screened hybrid": [1, 0, -1]}, "charge_transition_levels": [{"transition": "(+1/0)", "caution": "Some of these results are doubtful; see the notes after them.", "from_the_vacuum_eV": {"HSE06": -5.83, "screened hybrid": -5.79, "r²SCAN+rVV10": -5.73, "rev-vdW-DF2": -5.72, "r²SCAN+rVV10 with spin–orbit coupling": -5.73}, "above_the_valence_band_eV": {"HSE06": 0.3, "screened hybrid": 0.65, "r²SCAN+rVV10": 0.22, "rev-vdW-DF2": 0.14, "r²SCAN+rVV10 with spin–orbit coupling": 0.02}, "below_the_conduction_band_eV": {"HSE06": 1.68, "screened hybrid": 1.82, "r²SCAN+rVV10": 1.36, "rev-vdW-DF2": 1.16, "r²SCAN+rVV10 with spin–orbit coupling": 1.37}, "notes_on_the_results": {"caution": ["The defect overlaps its images, so this value depends on the cell's size. In r²SCAN+rVV10 it moves by -0.17 eV from Γ to the zone's boundary."]}}, {"transition": "(0/-1)", "from_the_vacuum_eV": {"HSE06": -4.45, "screened hybrid": -4.55, "r²SCAN+rVV10": -4.55, "rev-vdW-DF2": -4.57, "r²SCAN+rVV10 with spin–orbit coupling": -4.56}, "above_the_valence_band_eV": {"HSE06": 1.68, "screened hybrid": 1.89, "r²SCAN+rVV10": 1.4, "rev-vdW-DF2": 1.29, "r²SCAN+rVV10 with spin–orbit coupling": 1.19}, "below_the_conduction_band_eV": {"HSE06": 0.3, "screened hybrid": 0.58, "r²SCAN+rVV10": 0.17, "rev-vdW-DF2": 0.01, "r²SCAN+rVV10 with spin–orbit coupling": 0.21}}, {"transition": "(-1/-2)", "from_the_vacuum_eV": {"HSE06": -3.77, "screened hybrid": -3.8, "r²SCAN+rVV10": -3.8, "rev-vdW-DF2": -3.85, "r²SCAN+rVV10 with spin–orbit coupling": -3.79}, "above_the_valence_band_eV": {"HSE06": 2.36, "screened hybrid": 2.64, "r²SCAN+rVV10": 2.15, "rev-vdW-DF2": 2.01, "r²SCAN+rVV10 with spin–orbit coupling": 1.96}, "below_the_conduction_band_eV": {"HSE06": -0.38, "screened hybrid": -0.17, "r²SCAN+rVV10": -0.58, "rev-vdW-DF2": -0.71, "r²SCAN+rVV10 with spin–orbit coupling": -0.57}}], "agreement_of_the_methods": "HSE06, r²SCAN+rVV10 and rev-vdW-DF2 agree on the sign of the formation energy from the elements, and span 0.70 eV, or 18% of the largest. HSE06, screened hybrid, r²SCAN+rVV10 and rev-vdW-DF2 agree on its charge at mid-gap. From the vacuum, the 4 functionals' (+1/0) levels span 0.11 eV, or 6% of HSE06's gap. From the vacuum, the 4 functionals' (0/-1) levels span 0.12 eV, or 6% of HSE06's gap. From the vacuum, the 4 functionals' (-1/-2) levels span 0.08 eV, or 4% of HSE06's gap.", "states": [{"charge": 1, "method": "HSE06", "net_spin_μB": 1, "structure": "A site of Pt is empty, and around it Se–Se is 2.40 (×2), 3.35 (×2), 3.56 (×4) and 3.77 (×4) Å, against 3.37 and 3.69 Å in the perfect sheet. Of the host's atoms, these have drawn together: Se–Se from 3.37 to 2.40 Å (×2). The sheet bends by 0.3 Å across the cell.", "largest_moments_μB": ["Se 0.36", "Se 0.36"], "one_electron_levels_in_the_gap_eV": {"HSE06": ["1.56: up, empty, 74% on Se, 26% on Pt", "1.86: up, empty, 67% on Se, 33% on Pt", "0.25: down, filled, 86% on Se, 14% on Pt", "0.76: down, empty, 89% on Se, 11% on Pt", "1.58: down, empty, 74% on Se, 26% on Pt", "1.87: down, empty, 67% on Se, 33% on Pt"], "r²SCAN+rVV10 with spin–orbit coupling": ["0.32: empty", "0.94 (×2): empty", "1.23 (×2): empty"]}, "charge_correction_eV": 0.74, "nearest_atoms": ["Se -1.54 -1.05 0.89", "Se 0.14 1.85 0.89", "Se 1.54 1.05 -0.89", "Se -0.14 -1.85 -0.89", "Se 2.12 -1.22 1.79", "Se -2.12 1.22 -1.79", "Pt -1.76 3.13 -0.25", "Pt 1.76 -3.13 0.24", "Pt 3.59 0.04 0.24", "Pt -3.59 -0.04 -0.25", "Pt -1.92 -3.33 0.00", "Pt 1.92 3.33 0.00"]}, {"charge": 0, "method": "HSE06", "net_spin_μB": 0, "structure": "A site of Pt is empty, and around it Se–Se is 2.40 (×2), 3.36 (×2), 3.60 (×4) and 3.84 (×4) Å, against 3.37 and 3.69 Å in the perfect sheet. Of the host's atoms, these have drawn together: Se–Se from 3.37 to 2.40 Å (×2). The sheet bends by 0.3 Å across the cell.", "one_electron_levels_in_the_gap_eV": {"HSE06": ["0.15: filled, 86% on Se, 14% on Pt", "0.50: filled, 89% on Se, 11% on Pt", "1.65: empty, 73% on Se, 27% on Pt"], "r²SCAN+rVV10 with spin–orbit coupling": ["0.07 (×2): filled", "0.39 (×2): filled", "1.02 (×2): empty", "1.26 (×2): empty"]}, "nearest_atoms": ["Se 0.13 1.86 0.87", "Se -1.55 -1.05 0.87", "Se 1.55 1.05 -0.88", "Se -0.13 -1.87 -0.88", "Se 2.17 -1.25 1.83", "Se -2.17 1.25 -1.83", "Pt -1.76 3.14 -0.25", "Pt 3.59 0.04 0.25", "Pt -3.59 -0.04 -0.25", "Pt 1.76 -3.14 0.25", "Pt -1.92 -3.33 0.00", "Pt 1.92 3.33 0.00"], "next_states_found": [{"higher_by_eV": {"HSE06": 0.56}, "net_spin_μB": 2, "structure": "A site of Pt is empty, and around it Se–Se is 2.39, 2.95, 3.42 (×2), 3.51 (×2), 3.58 (×2), 3.74 (×2) and 3.92 (×2) Å, against 3.37 and 3.69 Å in the perfect sheet. Of the host's atoms, these have drawn together: Se–Se from 3.37 to 2.39 Å. The sheet bends by 0.2 Å across the cell."}]}, {"charge": -1, "method": "HSE06", "net_spin_μB": 1, "structure": "A site of Pt is empty, and around it Se–Se is 2.38, 2.93, 3.42 (×2), 3.55 (×2), 3.61 (×2), 3.80 (×2) and 3.98 (×2) Å, against 3.37 and 3.69 Å in the perfect sheet. Of the host's atoms, these have drawn together: Se–Se from 3.37 to 2.38 Å. The sheet bends by 0.2 Å across the cell.", "largest_moments_μB": ["Se 0.38", "Se 0.38"], "one_electron_levels_in_the_gap_eV": {"HSE06": ["0.22: up, filled, 87% on Se, 13% on Pt", "0.49: up, filled, 91% on Se, 9% on Pt", "0.74: up, filled, 86% on Se, 14% on Pt", "1.83: up, empty, 68% on Se, 32% on Pt", "0.17: down, filled, 85% on Se, 15% on Pt", "0.28: down, filled, 88% on Se, 12% on Pt", "0.65: down, filled, 89% on Se, 11% on Pt", "1.69: down, empty, 78% on Se, 22% on Pt"], "r²SCAN+rVV10 with spin–orbit coupling": ["0.08: filled", "0.14: filled", "0.21: filled", "0.33: filled", "0.52: filled", "0.65: filled", "1.05: empty", "1.21: empty", "1.24: empty"]}, "charge_correction_eV": 0.75, "nearest_atoms": ["Se -1.51 -1.02 0.88", "Se -0.12 -1.82 -0.88", "Se 0.00 2.05 1.05", "Se 1.77 1.03 -1.05", "Se 2.18 -1.21 1.76", "Se -2.14 1.28 -1.76", "Pt 1.77 -3.12 0.22", "Pt -3.58 -0.02 -0.22", "Pt -1.81 3.19 -0.19", "Pt 3.67 0.02 0.19", "Pt 1.88 3.25 0.00", "Pt -1.91 -3.30 0.00"], "next_states_found": [{"higher_by_eV": {"HSE06": 0.55}, "net_spin_μB": 3, "structure": "A site of Pt is empty, and around it Se–Se is 2.92 (×2), 3.51 (×2), 3.55 (×4), 3.88 (×2) and 3.91 (×2) Å, against 3.37 and 3.69 Å in the perfect sheet. The sheet bends by 0.2 Å across the cell."}]}, {"charge": -2, "method": "HSE06", "net_spin_μB": 0, "structure": "A site of Pt is empty, and around it Se–Se is 2.37, 3.49 (×2), 3.51 (×3), 3.70 (×2), 3.75 (×2) and 4.12 (×2) Å, against 3.37 and 3.69 Å in the perfect sheet. Of the host's atoms, these have drawn together: Se–Se from 3.37 to 2.37 Å. The sheet bends by 0.2 Å across the cell.", "one_electron_levels_in_the_gap_eV": {"HSE06": ["0.34: filled, 85% on Se, 15% on Pt", "0.66: filled, 91% on Se, 9% on Pt", "0.72: filled, 84% on Se, 16% on Pt", "1.00: filled, 85% on Se, 15% on Pt", "1.83: empty, 67% on Se, 33% on Pt"], "r²SCAN+rVV10 with spin–orbit coupling": ["0.28 (×2): filled", "0.48 (×2): filled", "0.60 (×2): filled", "0.87 (×2): filled", "1.24 (×2): empty"]}, "charge_correction_eV": 3.03, "nearest_atoms": ["Se -1.47 -0.96 0.88", "Se -0.10 -1.75 -0.88", "Se -0.09 2.24 1.26", "Se 1.99 1.04 -1.26", "Se 2.18 -1.17 1.70", "Se -2.11 1.30 -1.70", "Pt 1.78 -3.10 0.19", "Pt -3.57 0.00 -0.19", "Pt 1.83 3.16 0.00", "Pt -1.86 3.23 -0.15", "Pt 3.73 0.00 0.15", "Pt -1.88 -3.26 0.00"], "next_states_found": [{"higher_by_eV": {"HSE06": 0.12}, "net_spin_μB": 0, "structure": "A site of Pt is empty, and around it Se–Se is 2.87 (×2), 3.47 (×2), 3.55 (×4) and 3.93 (×4) Å, against 3.37 and 3.69 Å in the perfect sheet. The sheet bends by 0.2 Å across the cell. Its moments are opposed (a broken-symmetry state), so this isn't a true gap between multiplets."}, {"higher_by_eV": {"HSE06": 0.16}, "net_spin_μB": 2, "structure": "A site of Pt is empty, and around it Se–Se is 2.90 (×2), 3.54 (×2), 3.57 (×4) and 3.94 (×4) Å, against 3.37 and 3.69 Å in the perfect sheet. The sheet bends by 0.2 Å across the cell."}]}], "lowest_neutral_shapes_of_the_search": [{"method": "r²SCAN+rVV10, roughly, in the small cell", "above_the_lowest_eV": 0.0, "net_spin_μB": 0, "structure": "A site of Pt is empty, and around it Se–Se is 2.43 (×2), 3.30 (×2), 3.55 (×4) and 3.76 (×4) Å, against 3.40 and 3.68 Å in the perfect sheet. Of the host's atoms, these have drawn together: Se–Se from 3.40 to 2.43 Å (×2). The sheet bends by 0.2 Å across the cell."}, {"method": "r²SCAN+rVV10, roughly, in the small cell", "above_the_lowest_eV": 0.47, "net_spin_μB": 2, "structure": "A site of Pt is empty, and around it Se–Se is 2.41, 2.96, 3.38 (×2), 3.49 (×2), 3.58 (×2), 3.71 (×2) and 3.87 (×2) Å, against 3.40 and 3.68 Å in the perfect sheet. Of the host's atoms, these have drawn together: Se–Se from 3.40 to 2.41 Å. The sheet bends by 0.2 Å across the cell."}, {"method": "r²SCAN+rVV10, roughly, in the small cell", "above_the_lowest_eV": 0.8, "net_spin_μB": 0, "structure": "A site of Pt is empty, and around it Se–Se is 2.46 (×2), 3.26 (×2), 3.29, 3.32, 3.34, 3.59, 3.68 (×2), 3.81 and 3.86 Å, against 3.40 and 3.68 Å in the perfect sheet. Of the host's atoms, these have drawn together: Se–Se from 3.40 to 2.45 Å and Se–Se from 3.40 to 2.46 Å. The sheet bends by 0.2 Å across the cell."}], "run_times": ["r²SCAN+rVV10 single point in our DFT code (36 atoms): 16 s on 4 vCPUs (AMD EPYC).", "r²SCAN+rVV10 rough relaxations of the search, up to eight in turn, in our DFT code, 20 runs (35 atoms): 27 to 609 s each on 4 vCPUs (AMD EPYC, Intel Xeon).", "relaxations with a learned potential, and not DFT (35 atoms): 8 s on one shared H100.", "relaxations with the learned potential PET-MAD, and not DFT (35 atoms): 120 s on 16 vCPUs (AMD EPYC).", "r²SCAN+rVV10 single point in our DFT code, 7 runs (74 to 75 atoms): 33 to 108 s each on 16 vCPUs (AMD EPYC).", "r²SCAN+rVV10 relaxation in our DFT code, 11 runs (74 atoms): 50 to 170 s each on 16 vCPUs (AMD EPYC).", "HSE06 single point in our DFT code (75 atoms): 15 s on one H200.", "HSE06 relaxation in our DFT code, 11 runs (74 atoms): 10 to 22 s each on one H200.", "HSE06 relaxation in our DFT code, 4 runs (74 atoms): 12 to 16 s each on one H100.", "HSE06 search for a lower electronic state in our DFT code, 5 runs (74 atoms): 23 to 37 s each on one H200.", "r²SCAN+rVV10 search for a lower electronic state in our DFT code, 5 runs (74 atoms): 155 to 611 s each on 16 vCPUs (AMD EPYC, Intel Xeon).", "screened hybrid single point in our DFT code (75 atoms): 23 s on one H200.", "screened hybrid single point with a search for a lower electronic state in our DFT code, 4 runs (74 atoms): 42 to 84 s each on one H200.", "rev-vdW-DF2 single point in our DFT code (75 atoms): 21 s on 16 vCPUs (AMD EPYC).", "rev-vdW-DF2 relaxation with a search for a lower electronic state in our DFT code, 5 runs (74 atoms): 35 to 169 s each on 16 vCPUs (AMD EPYC).", "r²SCAN+rVV10 spin–orbit single point in our DFT code (75 atoms): 12 s on one H100.", "r²SCAN+rVV10 spin–orbit single point with a search for a lower electronic state in our DFT code, 5 runs (74 atoms): 18 to 27 s each on one H200.", "screened hybrid single point with a search for a lower electronic state in our DFT code (74 atoms): 81 s on one H100."]}